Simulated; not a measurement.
{"formula": "TaSi2", "space_group": "P6_222", "property": "lattice thermal conductivity", "of": {"temperature_K": 600}, "method": {"name": "the phonons' Boltzmann equation with three-phonon, four-phonon and isotope scattering but none by electrons, and wave-like tunnelling between branches, on forces from r²SCAN", "program": "The DFT code, phono3py 4.13 and FourPhonon 1.3, with our own scripts for the force constants", "known_error": "In our test on six metals, against the lattice's part in published calculations that have the electrons' scattering, three came within 15% and three were about 2 to 4 times too high, and four carbides and nitrides that we checked for their high values were 4 to 9 times too high."}, "notes": ["The conductivity is a mean over directions, for the perfect lattice as it is at 0 K, whether or not that survives to this temperature.", "The force constants were fitted to the forces in 100 randomly displaced supercells, without the long-range forces of Born charges, which need a gap.", "In r²SCAN the crystal has no gap, or one of under 0.1 eV. Heat that electrons carry, which is most of a good metal's, is left out, and so is their scattering of phonons. In our test, InAs, InSb and black phosphorus, whose calculated gaps are under 0.1 eV, came within 13% of their measured conductivities. Cu, TiC and θ-TaN came within 15% of the lattice's part in published calculations that have that scattering, but W was 4 times as high. Al was about 2 to 3.5 times as high as published even without it.", "The strongest bonds set the cubic forces' share, which says little of a loosely held atom.", "The carriers' medians are weighted by the heat that each mode carries, and that of the free path needn't be the product of the other two. These medians follow whichever modes still carry the heat, so more scattering can raise them.", "Branches are counted from the lowest at each wavevector.", "The phonons' mesh has 1,089 wavevectors, and a listed mode's share of the heat is that of all its equivalent wavevectors together. The modes nearest Γ also stand for the longer waves that the mesh misses, so their shares, and those of the lowest frequencies, depend on the mesh.", "Tunnelling between branches is in the conductivity, and is left out of the shares of the heat and of the medians. Tunnelling isn't calculated again for any figure in grains, with one isotope or without four-phonon scattering.", "The grains' walls are taken to scatter every phonon.", "The heat capacity and the diffusivity too are the vibrations' alone.", "The supercells' electrons are smeared by 0.2 eV, which weakens any anomaly that comes from the Fermi surface.", "Wavevectors q are in the reciprocal axes of the conventional cell.", "The values leave out spin–orbit coupling."], "caution": "Some of these results are doubtful; see the notes after them.", "structure": {"cell": {"a": 4.78, "c": 6.555}, "sites": [["Ta", "3c", 0.5, 0, 0], ["Si", "6i", 0.1583, 0.3166, 0]], "relaxed_in": "r²SCAN", "starting_structure": "a calculated one from the Materials Project"}, "values": {"conductivity_W_per_m_K": 8.8, "conductivity_by_axis_W_per_m_K": {"a": 7.9, "b": 7.9, "c": 11}, "isotopically_pure_conductivity_W_per_m_K": 8.8, "conductivity_in_100_nm_grains_W_per_m_K": 5.2, "lattice_thermal_diffusivity_mm2_per_s": 3.2, "isochoric_heat_capacity_MJ_per_m3_K": 2.77, "heat_carriers": {"median_free_path_nm": 67, "median_speed_km_per_s": 3.8, "median_lifetime_ps": 16, "percent_of_heat_capacity_that_carries_half_the_heat": 0.61}, "frequency_below_which_heat_is_carried_cm-1": {"50%": 73, "90%": 138}, "percent_of_heat_by_frequency_cm-1": {"0 to 50": 25, "50 to 75": 25, "75 to 100": 23, "100 to 125": 14, "125 to 150": 6, "150 to 175": 1, "175 to 200": 0, "200 to 225": 1, "225 to 250": 1, "over 250": 4}, "percent_of_heat_by_branch": {"1": 28, "2": 27, "3": 30, "4": 5, "5": 2, "6": 0, "7 to 27": 8}, "modes_that_carry_the_most_heat": [{"branch": 3, "at": "q = (1/11, 0, 1/9)", "equivalent_wavevectors": 12, "frequency_cm-1": 60, "speed_km_per_s": 6.1, "lifetime_ps": 36, "percent_of_heat": 8.6}, {"branch": 3, "at": "q = (1/11, 0, 0)", "equivalent_wavevectors": 6, "frequency_cm-1": 47, "speed_km_per_s": 6.2, "lifetime_ps": 26, "percent_of_heat": 3.9}, {"branch": 1, "at": "q = (1/11, 0, 0)", "equivalent_wavevectors": 6, "frequency_cm-1": 29, "speed_km_per_s": 4.0, "lifetime_ps": 56, "percent_of_heat": 3.6}, {"branch": 3, "at": "q = (0, 0, 1/9)", "equivalent_wavevectors": 2, "frequency_cm-1": 41, "speed_km_per_s": 7.0, "lifetime_ps": 60, "percent_of_heat": 3.1}, {"branch": 2, "at": "q = (1/11, 0, 1/9)", "equivalent_wavevectors": 12, "frequency_cm-1": 39, "speed_km_per_s": 4.1, "lifetime_ps": 28, "percent_of_heat": 3.1}, {"branch": 3, "at": "q = (1/11, 0, 2/9)", "equivalent_wavevectors": 12, "frequency_cm-1": 88, "speed_km_per_s": 5.8, "lifetime_ps": 16, "percent_of_heat": 2.8}, {"branch": 1, "at": "q = (1/11, 0, 1/9)", "equivalent_wavevectors": 12, "frequency_cm-1": 37, "speed_km_per_s": 3.9, "lifetime_ps": 27, "percent_of_heat": 2.7}, {"branch": 3, "at": "q = (1/11, 1/11, 1/9)", "equivalent_wavevectors": 12, "frequency_cm-1": 85, "speed_km_per_s": 5.4, "lifetime_ps": 16, "percent_of_heat": 2.4}], "heat_capacity_weighted_anharmonic_linewidth_percent_of_frequency": 1.2, "cubic_forces_at_classical_thermal_displacements_percent_of_harmonic": 18, "four_phonon_percent_of_heat_carrying_phonons_scattering": 4, "tunnelling_percent_of_conductivity": 2}, "ground_state": {"method": "r²SCAN", "program": "dft", "energy_above_hull_meV_per_atom": 0, "magnetic_order": "none"}, "notes_on_the_results": {"notes": ["Its phonons live so long that scattering by electrons, which is left out, may well dominate. So the conductivity may be several times too high, and fall too fast with temperature.", "The conductivity would be 4% higher without four-phonon scattering, and unchanged in the relaxation-time approximation.", "Our own correction for the longest sound waves, which phono3py's mesh samples poorly, gives 13% of the conductivity.", "A separate calculation of its harmonic spectrum, by frozen waves, found no imaginary mode at its own wavevectors."]}, "run_times": {"this_property": ["Drawing of randomly displaced supercells: 2 s on 4 vCPUs (Intel Xeon).", "r²SCAN single point, 100 runs: from 6 s (27 atoms, 45 k-points) to 56 s (45 atoms, 84 k-points) on 16 vCPUs, summing to 31 min.", "r²SCAN single point, 4 runs (27 atoms, 3×3×3 k-mesh): 22 to 33 s each on 4 vCPUs, summing to 1.9 min.", "phono3py and FourPhonon, phonon Boltzmann transport with three-phonon scattering and randomly sampled four-phonon processes, after a fit of force constants to given forces (9 atoms, 1,089 three-phonon q-points): 2.2 min on 16 vCPUs (Intel Xeon).", "Together these used 8.9 vCPU-hours."]}}